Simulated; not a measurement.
{"formula": "RbRh(SO4)2", "space_group": "C2/m", "property": "electric field gradients and quadrupole couplings", "method": {"name": "r²SCAN", "program": "dft", "known_error": "In our tests on 74 crystals, 83 quadrupole couplings of various elements lay typically 10% from the measured ones, and within 25% four times in five, though small ones can be far off."}, "notes": ["The gradients are for atoms at rest. Vzz is the tensor's principal value of largest size. A coupling is the size of eQVzz/h, for the isotope's tabulated quadrupole moment Q (Stone, IAEA, INDC(NDS)-0833, 2021). A site's number counts its element's sites in the structure's order.", "The remaining notes are on the crystal's structure and ground state.", "In our tests on compounds of Rh, Ir, Pd, Pt or Au with oxygen or a halogen, the gap in r²SCAN was typically 30 to 50% narrower than HSE06's, which may itself be too wide."], "structure": {"cell": {"a": 8.006, "b": 5.196, "c": 8.221, "beta": 97.31}, "sites": [["Rb", "2a", 0, 0, 0], ["Rh", "2c", 0, 0, 0.5], ["S", "4i", 0.381, 0, 0.6872], ["O", "4i", 0.2543, 0, 0.5397], ["O", "4i", 0.3165, 0, 0.8438], ["O", "8j", 0.0086, 0.2668, 0.3198]], "relaxed_in": "r²SCAN", "starting_structure": "a calculated one, made by putting other elements into a structure from the Materials Project or the Crystallography Open Database and relaxing it with the learned potential PET-OMat"}, "values": {"sites": {"Rb": {"Vzz_1e21_V_per_m2": -4.9, "asymmetry": 0.47, "Vzz_axis": "at 33° to its shortest bond (to O)", "isotope": "87Rb", "quadrupole_coupling_size_MHz": 15.8, "highest_NQR_line_MHz": 8.2}, "Rh": {"Vzz_1e21_V_per_m2": 1.65, "asymmetry": 0.46}, "S": {"Vzz_1e21_V_per_m2": -2.58, "asymmetry": 0.25, "isotope": "33S", "quadrupole_coupling_size_MHz": 4.33, "highest_NQR_line_MHz": 2.19}, "O1": {"Vzz_1e21_V_per_m2": 15.4, "asymmetry": 0.5, "isotope": "17O", "quadrupole_coupling_size_MHz": 9.52, "highest_NQR_line_MHz": 2.73}, "O2": {"Vzz_1e21_V_per_m2": 12.8, "asymmetry": 0.15, "isotope": "17O", "quadrupole_coupling_size_MHz": 7.9, "highest_NQR_line_MHz": 2.36}, "O3": {"Vzz_1e21_V_per_m2": 15.1, "asymmetry": 0.53, "isotope": "17O", "quadrupole_coupling_size_MHz": 9.36, "highest_NQR_line_MHz": 2.67}}}, "ground_state": {"method": "r²SCAN", "program": "dft", "energy_above_hull_meV_per_atom": 0, "magnetic_order": "none"}, "run_times": {"this_property": ["r²SCAN single point with electric field gradients (12 atoms, 256 k-points): 11 s on 4 vCPUs (AMD EPYC)."]}}